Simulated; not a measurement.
{"formula": "NaBaIr", "space_group": "R-3m", "property": "electric field gradients and quadrupole couplings", "method": {"name": "r²SCAN", "program": "dft", "known_error": "These runs use the DFT code's usual PAW data, as the ground state did."}, "notes": ["The gradients are for atoms at rest. Vzz is the tensor's principal value of largest size. A coupling is the size of eQVzz/h, for the isotope's tabulated quadrupole moment Q (Stone, IAEA, INDC(NDS)-0833, 2021).", "Spin–orbit coupling is left out, which can move the gradients at and beside Ir. In our tests it moved some heavy elements' by next to nothing, and Bi's in Bi₂Se₃ by over half.", "The gradients are those of the magnetic state, whose order, uneven filling of the orbitals or slight distortion can give a site a gradient or an asymmetry that the structure's symmetry forbids. Where it makes a site's atoms differ, the largest is given. An NQR line leaves out the hyperfine field of that order, which would split it.", "The remaining notes are on the crystal's structure and ground state.", "The magnetic orders were compared without spin–orbit coupling, which is strong on Ir, and can change which is lowest."], "caution": "Some of these results are doubtful; see the notes after them.", "values": {"sites": {"Na": {"Vzz_1e21_V_per_m2": 0.23, "asymmetry": 0.0, "isotope": "23Na", "quadrupole_coupling_size_MHz": 0.581, "highest_NQR_line_MHz": 0.291}, "Ba": {"Vzz_1e21_V_per_m2": -6.98, "asymmetry": 0.0, "isotope": "137Ba", "quadrupole_coupling_size_MHz": 39.8, "highest_NQR_line_MHz": 19.9}, "Ir": {"Vzz_1e21_V_per_m2": 21.1, "asymmetry": 0.0, "Vzz_axis": "along c", "isotope": "191Ir", "quadrupole_coupling_size_MHz": 416, "highest_NQR_line_MHz": 208}}}, "structure": {"cell": {"a": 4.367, "c": 43.43}, "sites": [["Na", "6c", 0, 0, 0.1989], ["Ba", "6c", 0, 0, 0.0492], ["Ir", "6c", 0, 0, 0.3333]], "relaxed_in": "r²SCAN", "starting_structure": "a calculated one from the Alexandria database"}, "ground_state": {"method": "r²SCAN", "program": "dft", "energy_above_hull_meV_per_atom": 24, "magnetic_order": "antiferromagnetic", "kind_of_order_is_decided_in_this_method": false}, "notes_on_the_results": {"notes": ["By Löwdin's projections in the DFT code, Ir's d orbitals hold 7.96 electrons, and dxy + dx²−y² − (dxz + dyz)/2 − dz² is −0.24, with z along the axis of Vzz. These counts move charge from anions to cations, so they compare only between sites with like neighbours, and to about 0.03 electron. A positive imbalance makes Vzz more positive, but uneven p orbitals, which aren't counted, often outweigh it.", "The gradient at Ir is less sure than the known error says.", "At Na and Ba, a coarser mesh of k-points may change the gradient by up to a quarter, or by 0.04 × 10²¹ V/m² where it is small.", "The remaining notes are on the crystal's structure and ground state.", "The magnetic order is undecided, since the lowest states are too close to rank with confidence. DFT often gives a metal weak moments that the real one lacks, so this one's may not be real."]}, "run_times": {"this_property": ["r²SCAN single point with electric field gradients (12 atoms, 484 k-points, spin-polarised): 38 s on 16 vCPUs (AMD EPYC).", "r²SCAN single point with electric field gradients on a coarser k-mesh as a check (12 atoms, 256 k-points, spin-polarised): 2.3 min on 4 vCPUs (Intel Xeon).", "r²SCAN single point (12 atoms, 256 k-points, spin-polarised): 51 s on 16 vCPUs (Intel Xeon).", "Together these used 33 vCPU-minutes."]}}